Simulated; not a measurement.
{"fragment": "SiH3SiH2", "formula": "Si2H5", "covered_by": "F*, 12 in the cell, or 10.8 a nm²", "face": "Mo(321)", "about": "Part of a network of reactions for the thermal atomic layer deposition of Mo on itself. The slab was cut from the crystal at rev-vdW-DF2's lattice (a = 3.149 Å), and is 8.2 Å thick, with its lowest 45% of atoms held. It has narrow (110) terraces, between close-packed steps. In rev-vdW-DF2's tests of this slab with Cl, CO and an adatom, a finer k-mesh than the energies' moved an energy of adsorption by up to 0.02 eV (0.9%), a wider cell (where the site was the same) by 0.010 eV (0.5%), and more held layers by 0.007 eV (0.4%), where the percentages are of those energies' mean size.", "method": "Plane-wave PAW DFT in our DFT code. rev-vdW-DF2 made the structures and vibrations, from starts that learned potentials proposed, and r²SCAN+rVV10, optB88-vdW and RPBE are single points on those structures. optB88-vdW is close kin to rev-vdW-DF2, so their agreement shows little. RPBE has no dispersion, so it binds large fragments too weakly, to the slab and to each other. A star marks what is adsorbed. Energies are electronic, with no zero-point energy unless they say so. PET-MAD ran with D3 dispersion. The slab is Mo66, with its lowest 30 atoms held, in a cell of 1.11 nm² by 25 Å, with a dipole correction. Its k-mesh is 2×2 shifted for structures and 3×3 for energies, which are extrapolated from a Gaussian smearing of 0.2 eV. Each energy had a search for lower electronic states. rev-vdW-DF2's also tested for a magnet, and the other methods have spin only where it found one. In a bond or a structure the slab's atoms are marked (s) and the layer's (l), and z is from the slab's highest atom under the layer alone. Atoms count as bonded within 1.22 times the sum of their covalent radii plus 0.1 Å, and hollows of different stacking aren't told apart. Wavenumbers are with the slab held still, so by the reduced mass the stretch of a bond to one of its atoms is too low, by up to about half where that atom is much the lighter. The layer is held still too, so the stretch of a heavy atom's bond to one of its light atoms can be several times too low. The layer's copies are spectators, and whatever the equation names is added to them. Every structure has that same count, which stay whole on the slab but are arranged anew, and its energy is taken against the layer alone, as its own search arranged it, which needn't be the lowest way. What is added can squeeze the spectators into the rest of a small cell, which can cost more than on a wide face at this coverage. Only a metal atom that is added, bare or in a complex, may bond to spectators, and not if one of its ligands is their like. Any other bond to one counts as another species, and so as another step. Whether such a layer would form, or last at a process's temperature, isn't tested here.", "the_layer_alone_in_rev-vdW-DF2": {"copies_by_their_bonds": {"F to 2 Mo": 6, "F to 3 Mo": 6}}, "known_errors": ["Against 9 binding energies of H, O and small molecules on Ru, Rh and Ir, derived from measurements, the mean absolute error was 0.33 eV (29% of the mean size) in rev-vdW-DF2, 0.49 (43%) in r²SCAN+rVV10, 0.33 (29%) in optB88-vdW and 0.29 (25%) in RPBE. In rev-vdW-DF2, all of them were too strong. RPBE's error is mostly that of NH₃ and two alkanes, which it binds too weakly or not at all. In rev-vdW-DF2, 7 differences between them of over 0.2 eV (0.61 on average) were 25% off, and 100% had the right sign. So rev-vdW-DF2 missed our pass mark (0.2 eV and 25%, with differences under 50% off and 85% right in sign). Trends between faces are barely tested. No measured case had a halogen, a precursor or a large ligand, or was on Mo or a compound.", "That check is of clean faces. Among spectators only two values were checked, water's binding among O on Ru and CO's barrier to burning among O on Rh (with 0.44 of a layer, against the measured 0.5), and the mean absolute error was 0.18 eV (20% of the mean size) in rev-vdW-DF2, 0.33 (37%) in r²SCAN+rVV10, 0.18 (21%) in optB88-vdW and 0.27 (30%) in RPBE. These are too few for a pass.", "A lower arrangement may exist. A fragment that is no step's reactant has seldom had such a start.", "Of 161 random states and tops on covered faces, a search twice as long from another seed found one lower by over 0.1 eV for 29 (18%), by 1.12 eV at most, and only a higher one for 25. It found one for 1 of the 2 that had none.", "In 14 random cases with no spin in the narrower cells, VASP's r²SCAN+rVV10 gave the saddles' heights over their two ends within 0.008 eV of this program's on average (1.0% of their mean size), and 0.04 eV at worst."], "search": "The learned potential PET-MAD relaxed 68 starts, and then 48 changes to the lowest. One more had DFT's state on the clean face, held while the spectators settled. Some were set aside, as it broke up (13 starts); it bonded to a spectator (5 starts); a spectator rose out of contact with the slab (3 starts). Another learned potential relaxed the lowest again. DFT relaxed 6 of the proposed structures.", "reaction": "2 SiH4(g) → SiH3SiH2* + 1.5 H2(g)", "its_energy_eV": {"covered": {"rev-vdW-DF2": -0.92, "r²SCAN+rVV10": -1.05, "optB88-vdW": -0.73, "RPBE": 0.16, "range": "1.21 eV, 169% of their mean size (0.32 eV without RPBE)", "signs": "differ, but only by RPBE's"}}, "in_rev-vdW-DF2": {"bonded": "Si to 6 Mo; H to 1 Mo (×2)", "bonded_on_the_clean_face": "Si to 3 Mo (×2); H to 1 Mo (×3)", "bonds_to_the_slab_Å": {"Si1–Mo(s)": [2.58, 2.58, 2.82, 2.94, 3.12, 3.16], "H2–Mo(s)": [1.91], "H3–Mo(s)": [1.84]}, "own_bonds_Å": {"Si1–H2": 1.6, "Si1–H3": 1.72, "Si1–Si4": 2.38, "Si4–H5": 1.49, "Si4–H6": 1.49, "Si4–H7": 1.49}, "bader_charge_e": -0.25, "bader_charges_e": {"Si1": 0.52, "H2": -0.55, "H3": -0.5, "Si4": 2.15, "H5": -0.61, "H6": -0.63, "H7": -0.63}, "work_function_eV": {"the_layer_alone": 5.55, "with_it": 5.67}, "wavenumbers_cm-1": "74 91 153 183 208 255 394 438 498 505 636 824 902 917 1023 1183 1460 1620 2160 2178 2193", "to_the_nearest_spectators_Å": ["H2–F(l) 2.28", "Si1–F(l) 2.96", "Si4–F(l) 3.00"], "structure_Å": "Si1 0.00 0.00 0.71; H2 0.14 -1.54 1.11; H3 1.71 0.09 0.84; Si4 -0.48 0.74 2.92; H5 -1.69 1.61 2.93; H6 -0.70 -0.48 3.74; H7 0.73 1.46 3.40; Mo(s) -1.10 0.06 -1.62; Mo(s) 0.85 -1.81 -1.68; Mo(s) -0.07 2.54 -0.77; Mo(s) 1.91 0.67 -0.89; Mo(s) -3.00 -0.67 -0.03; Mo(s) -1.06 -2.52 0.00; F(l) -0.25 -3.74 1.55; F(l) -2.23 -1.74 1.59; F(l) 0.11 3.15 1.23"}, "doubts": ["Some of these results are doubtful; see the notes after them."], "notes_on_the_results": {"doubts": ["In rev-vdW-DF2 1 of 6 starts of SiH3SiH2* didn't stay as they were. The lowest of those became SiH2SiH* + 2 H*, 0.14 eV above the given state, which may be short-lived.", "In rev-vdW-DF2 4 of 6 starts of SiH3SiH2* on the clean face didn't stay as they were. The lowest of those became 2 SiH2* + H*, 0.03 eV below the given state, which may be short-lived."]}, "run_times": ["a search for a fragment's layers with the learned potential PET-MAD (92 atoms): 2,393 s on 16 vCPUs (AMD EPYC).", "anneals by molecular dynamics, and relaxations with a learned potential, and not DFT (78 atoms): 131 s on one shared H100.", "relaxations with a learned potential, and not DFT, 2 runs (78 to 85 atoms): 2 to 3 s each on one shared H100.", "rev-vdW-DF2 relaxation of a slab in our DFT code, 10 runs (78 to 85 atoms): 88 to 428 s each on 16 vCPUs (AMD EPYC, Intel Xeon).", "rev-vdW-DF2 single point on a slab in our DFT code, with a search for lower electronic states, 3 runs (78 to 85 atoms): 23 to 583 s each on 16 vCPUs (AMD EPYC, Intel Xeon).", "a search for a fragment's poses with the learned potential PET-MAD (73 atoms): 167 s on 16 vCPUs (Intel Xeon).", "a search for a fragment's poses among spectators with the learned potential PET-MAD (85 atoms): 317 s on 16 vCPUs (Intel Xeon).", "a search for spectators' places around a held fragment with the learned potential PET-MAD (85 atoms): 133 s on 16 vCPUs (AMD EPYC).", "r²SCAN+rVV10 single point on a slab in our DFT code, with a search for lower electronic states, 2 runs (78 to 85 atoms): 198 to 485 s each on 16 vCPUs (AMD EPYC, Intel Xeon).", "optB88-vdW single point on a slab in our DFT code, with a search for lower electronic states, 2 runs (78 to 85 atoms): 85 to 167 s each on 16 vCPUs (AMD EPYC, Intel Xeon).", "RPBE single point on a slab in our DFT code, with a search for lower electronic states, 2 runs (78 to 85 atoms): 55 to 56 s each on 16 vCPUs (AMD EPYC).", "rev-vdW-DF2 force constants of an adsorbate by finite differences in our DFT code, 2 runs (85 atoms): 287 to 431 s each on 16 vCPUs (AMD EPYC)."]}